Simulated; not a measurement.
{"title": "On fluorinated wurtzite ZnO(10-10), with 11.9 F per nm², SiCl₂(CH₃)₂ hands one Cl to one Zn atom, and leaves with one of the surface's halogen atoms", "sort": "barrier of a ligand exchange", "process": "A model of a step in thermal atomic layer etching. Materials and reagents are varied systematically, so this pair needn't be a known or workable etch.", "equation": "F* + SiCl₂(CH₃)₂ → Cl* + SiFCl(CH₃)₂", "notation": "A star marks what is bound to the surface. Each gas is the one written molecule, though some would condense or form dimers, as those of Al and Ga do strongly.", "surface": "fluorinated wurtzite ZnO(10-10), with 11.9 F per nm². The reacting atom is one of the top Zn atoms, chosen for its bonds to F. It starts with 4 F and 1 O as neighbours, of which no F is terminal. Only paths that hand the ligand to that atom were searched.", "series": [{"series": "On fluorides and fluorinated surfaces, SiCl₂(CH₃)₂ hands one Cl to a metal atom, and leaves with one of the surface's halogen atoms", "what_changes": "the surface", "here": "fluorinated wurtzite ZnO(10-10), with 11.9 F per nm²"}, {"series": "On fluorinated wurtzite ZnO(10-10), with 11.9 F per nm², a reagent hands one Cl to one Zn atom, and leaves with one of the surface's halogen atoms", "what_changes": "the reagent", "here": "SiCl₂(CH₃)₂"}, {"series": "On fluorinated wurtzite ZnO(10-10), with 11.9 F per nm², a compound of Si hands one Cl to one Zn atom, and leaves with one of the surface's halogen atoms", "what_changes": "the ligands that stay", "here": "SiCl₂(CH₃)₂"}], "method": {"slab": "The slab was cut from the bulk crystal, with 4 bilayers, of which the lowest 2 are held. Some of the top layer's O were each exchanged for two F, at places that were sought with the learned potential PET-MAD and ranked in r²SCAN+rVV10. That layer is an oxyfluoride, with about a quarter of the F below the surface. Its back has the same ending, which is held too. For this record DFT relaxed all but the 72 held atoms of the slab's 144 (Zn₆₄O₄₈F₃₂), in a periodic cell of 12.23 by 12.23 Å at 116° (1.34 nm²) that is 30 Å high.", "dft": "Plane-wave PAW DFT, with a cutoff of 570 eV (around which the plane waves fade out), the Γ point alone, Gaussian smearing of 0.02 eV and a dipole correction. Each gas is one molecule in a box, at the same cutoff. Structures were converged on r²SCAN+rVV10's own forces, to 0.03 eV/Å unless a doubt says otherwise, by our optimiser, in which a learned potential only chooses the next point. Each energy is then a single point with a search for lower electronic states, magnetic ones included. The values in HSE06-D3(BJ), rev-vdW-DF2, RPBE and ωB97M-V are such single points on r²SCAN+rVV10's structures, and not those methods' own minima or saddles. RPBE has no dispersion term, so can put a state that dispersion binds, as it does a large adsorbed molecule, far too high.", "search": "Paths were searched with the potential PET-MAD (PET-MAD-S 1.6, learned from r²SCAN without spin), with D3(BJ) added. From 32 choices of reacting atoms it relaxed 222 poses with the bonds half made, tried to climb from 32 of them to saddles, and drove the bonds from 20 other starts, and found 15 paths, repeats included. The choices were of these sorts: Si goes to a bridging F of the same Zn atom; Si goes to a bridging F that isn't bonded to that Zn atom. 7 of the lowest paths were then tried in DFT. The record gives one that runs downhill from the gas if there is one, and otherwise the lowest, preferring those without side reactions. Each saddle has a negative curvature in DFT, and was followed down on both sides. A lower path, or another reaction altogether, may exist. Any barrier between the gas and the path's start wasn't searched for in DFT. Where a path's products lie above its saddle, it was ranked mostly by their energy in the potential. The potential also searched for deeper bound states, from about 30 starts in which the ligand had already passed.", "zero_point_terms": "They are harmonic, from the vibrations of 20 atoms at and around the reacting bonds, with all the others held.", "warnings": "The optimiser's points go through the program's interface for dynamics, which can warn of a trajectory's energy whenever the search jumps to an unrelated structure. A real change of electronic state at a given structure shows against its single point, and is then listed as a doubt."}, "known_errors": ["This sort missed our check against the temperatures at which chlorosilanes begin to exchange Cl for F on fluoride powders, which tests only an order. Over 14 cases, the path's highest point over the free reagent in r²SCAN+rVV10 put 16 of 22 like pairs (73%) in the measured order, where the mark was 75% and chance gives 50%. No other reagent or sort of surface was tested. Si(CH₃)₄, which doesn't react, lay above SiCl₄ on 5 of the 5 fluorides that have both values, where the mark was 5 of 6. No single step's measured barrier was found.", "A search with twice the effort and another seed led DFT to a highest saddle or a product over 0.1 eV lower in 8 of 28 repeated cases (by up to 1.19 eV), and to another sort of outcome in 3. On bare oxides alone, it found a lower one in 4 of 7. A finer k-mesh changed 14 cases' energies by 0.003 eV on average (0.4% of their mean size), and by at most 0.01.", "Molecules and crystals passed our check of the changes between like cases, against measured or tabulated enthalpies, which include the vibrations that these energies lack. r²SCAN+rVV10's mean errors, with their shares of the enthalpies' mean size, were 0.17 eV (5%) for 19 sublimations of halides, 0.10 eV (9%) for 13 gaseous dimers and adducts, 0.31 eV (33%) for 9 gas reactions that each exchange two to four F for Cl (half of it from InF₃ alone) and 0.33 eV (35%) for 4 reactions that form gaseous acetylacetonates. In the first two groups its values mostly lie above the enthalpies. On r²SCAN+rVV10's structures the four shares were 4, 8, 50 and 52% in HSE06-D3(BJ); 11, 10, 39 and 46% in rev-vdW-DF2; 43, 42, 41 and 53% in RPBE; 4, 5, 35 and 24% in ωB97M-V.", "Energies are electronic ones, extrapolated to no smearing, with no zero-point, thermal or entropy terms and no spin–orbit coupling. They hold for this slab and coverage, and the slab's size wasn't varied for this case."], "doubts": ["Some of these results are doubtful; see the notes after them."], "reacting_bonds": {"site_and_mechanism": "Si goes to a bridging F of the same Zn atom", "bonds_to_form": ["Cl147–Zn131", "Si145–F144"], "bonds_to_break": ["Si145–Cl147"], "bonds_free_to_break_or_stay": ["F144–Zn131", "F144–Zn133"]}, "outcome": "One saddle was found on the path. Off this path, a larger rise is the leaving molecule's desorption (with any later settling of the surface), after the exchange, from the most strongly bound state that a separate search found.", "values": [{"quantity": "barrier", "definition": "The energy of the saddle less that of the adsorbed complex. The path itself starts 0.39 eV above the latter, and no barrier between those two was calculated.", "eV": {"r²SCAN+rVV10": 0.6, "HSE06-D3(BJ)": 0.63, "rev-vdW-DF2": 0.55, "RPBE": 0.64, "ωB97M-V": 0.61}, "agreement": "The slab's 4 methods with dispersion span 0.08 eV, or 13% of r²SCAN+rVV10's value.", "zero_point_term_to_add_eV": {"r²SCAN+rVV10": 0.0}}, {"quantity": "saddle's energy from the gas", "definition": "The energy of the saddle less that of the reactants apart. It's negative where the saddle lies below the gas's level.", "eV": {"r²SCAN+rVV10": -0.08, "HSE06-D3(BJ)": -0.03, "rev-vdW-DF2": 0.07, "RPBE": 1.1, "ωB97M-V": -0.06}, "agreement": "The slab's 4 methods with dispersion disagree on the sign, and span 0.15 eV. RPBE, without dispersion, has the opposite sign to r²SCAN+rVV10.", "zero_point_term_to_add_eV": {"r²SCAN+rVV10": 0.03}}, {"quantity": "reverse barrier", "definition": "The energy of the saddle less that of the path's end.", "eV": {"r²SCAN+rVV10": 1.41, "HSE06-D3(BJ)": 1.45, "rev-vdW-DF2": 1.38, "RPBE": 1.83, "ωB97M-V": 1.39}, "agreement": "The slab's 4 methods with dispersion span 0.07 eV, or 5% of r²SCAN+rVV10's value.", "zero_point_term_to_add_eV": {"r²SCAN+rVV10": 0.0}}, {"quantity": "largest rise", "definition": "Each method's own largest rise from one state to a later one, between the reactants and the products, among the path's states that it calculated. In r²SCAN+rVV10 it's from the adsorbed complex to the saddle.", "eV": {"r²SCAN+rVV10": 0.6, "HSE06-D3(BJ)": 0.63, "rev-vdW-DF2": 0.55, "RPBE": 1.1, "ωB97M-V": 0.61}, "agreement": "The slab's 4 methods with dispersion span 0.08 eV, or 13% of r²SCAN+rVV10's value.", "zero_point_term_to_add_eV": {"r²SCAN+rVV10": 0.0}}, {"quantity": "adsorption energy", "definition": "The energy of the adsorbed complex less that of the reactants apart. It's negative where the gas binds, before it reacts. Only places near the reacting sites were searched.", "eV": {"r²SCAN+rVV10": -0.68, "HSE06-D3(BJ)": -0.66, "rev-vdW-DF2": -0.48, "RPBE": 0.46, "ωB97M-V": -0.67}, "agreement": "The slab's 4 methods with dispersion agree on the sign, and span 0.20 eV, or 29% of r²SCAN+rVV10's value. RPBE, without dispersion, has the opposite sign to r²SCAN+rVV10.", "zero_point_term_to_add_eV": {"r²SCAN+rVV10": 0.02}}, {"quantity": "reaction energy", "definition": "The energy of the products apart less that of the reactants apart. It's negative where the step releases energy. The surface after was relaxed from this path's end, and may not be in its lowest form.", "eV": {"r²SCAN+rVV10": -1.01, "HSE06-D3(BJ)": -1.02, "rev-vdW-DF2": -0.95, "RPBE": -0.83, "ωB97M-V": -0.99}, "agreement": "The slab's 4 methods with dispersion agree on the sign, and span 0.07 eV, or 7% of r²SCAN+rVV10's value. RPBE, without dispersion, has the same sign as r²SCAN+rVV10.", "zero_point_term_to_add_eV": {"r²SCAN+rVV10": 0.0}}, {"quantity": "reaction energy before anything leaves", "definition": "The energy of the path's end less that of the reactants apart.", "eV": {"r²SCAN+rVV10": -1.49, "HSE06-D3(BJ)": -1.49, "rev-vdW-DF2": -1.31, "RPBE": -0.73, "ωB97M-V": -1.45}, "agreement": "The slab's 4 methods with dispersion agree on the sign, and span 0.18 eV, or 12% of r²SCAN+rVV10's value. RPBE, without dispersion, has the same sign as r²SCAN+rVV10.", "zero_point_term_to_add_eV": {"r²SCAN+rVV10": 0.03}}, {"quantity": "desorption energy of what leaves", "definition": "The energy of the products apart less that of the path's end. It includes the surface's relaxation afterwards, and no barrier to it was searched for.", "eV": {"r²SCAN+rVV10": 0.48, "HSE06-D3(BJ)": 0.47, "rev-vdW-DF2": 0.36, "RPBE": -0.1, "ωB97M-V": 0.47}, "agreement": "The slab's 4 methods with dispersion agree on the sign, and span 0.12 eV, or 25% of r²SCAN+rVV10's value. RPBE, without dispersion, has the opposite sign to r²SCAN+rVV10.", "zero_point_term_to_add_eV": {"r²SCAN+rVV10": -0.02}}, {"quantity": "energy of the deepest bound state that a separate search found", "definition": "From the reactants apart. The potential proposed it, and DFT relaxed it. The way into it wasn't calculated. In it the exchange is done, and the molecule that is to leave is still adsorbed. It has the bonds Zn129–F144 2.29, Zn131–Cl147 2.30, Zn133–Cl147 2.29, F144–Si145 1.64, Si145–Cl146 2.05, Si145–C148 1.84 and Si145–C152 1.84 Å.", "eV": {"r²SCAN+rVV10": -1.74, "HSE06-D3(BJ)": -1.68, "rev-vdW-DF2": -1.44, "RPBE": -0.44, "ωB97M-V": -1.68}, "agreement": "The slab's 4 methods with dispersion agree on the sign, and span 0.30 eV, or 17% of r²SCAN+rVV10's value. RPBE, without dispersion, has the same sign as r²SCAN+rVV10."}, {"quantity": "rise from that state", "definition": "The energy of the leaving gas and the surface after the step, less that state's. It is the leaving molecule's desorption (with any later settling of the surface), after the exchange, from the most strongly bound state that a separate search found. It matters only if the molecule reaches that state. The other values count from the path's own states.", "eV": {"r²SCAN+rVV10": 0.73, "HSE06-D3(BJ)": 0.66, "rev-vdW-DF2": 0.49, "RPBE": -0.38, "ωB97M-V": 0.69}, "agreement": "The slab's 4 methods with dispersion span 0.24 eV, or 33% of r²SCAN+rVV10's value. RPBE, without dispersion, has the opposite sign to r²SCAN+rVV10."}], "rate_constants": {"about": "log₁₀ of rates in s⁻¹ over one saddle at one site, by harmonic transition-state theory. Each takes its method's energies, and r²SCAN+rVV10's quantum vibrations of the atoms that the zero-point terms cover, with those under 50 cm⁻¹ raised to that. The spread is that of the methods with dispersion. It isn't the whole error, since tunnelling, other paths, anharmonic motion and the other atoms' entropy are left out. None is given where a barrier is too low for the theory, or from a molecule that the method binds by under 3kT. They haven't been checked against measurements, and aren't rates of growth or etching.", "tables": [{"of": "From the gas over the saddle. It's for a free site and an ideal gas at 1 Torr, and holds while adsorbed molecules mostly desorb again. None is given where they would mostly fill the site.", "rates": [{"celsius": 150, "log10_per_second": {"r²SCAN+rVV10": 0.3, "HSE06-D3(BJ)": -0.2, "rev-vdW-DF2": -1.4, "RPBE": -13.7, "ωB97M-V": 0.1}, "spread_in_decades": 1.7}, {"celsius": 250, "log10_per_second": {"r²SCAN+rVV10": 0.3, "HSE06-D3(BJ)": -0.1, "rev-vdW-DF2": -1.1, "RPBE": -11.0, "ωB97M-V": 0.1}, "spread_in_decades": 1.4}, {"celsius": 350, "log10_per_second": {"r²SCAN+rVV10": 0.4, "HSE06-D3(BJ)": 0.0, "rev-vdW-DF2": -0.8, "RPBE": -9.1, "ωB97M-V": 0.2}, "spread_in_decades": 1.2}]}, {"of": "From the adsorbed complex over the saddle. The molecule can desorb instead, so this doesn't rank gases by how readily they react.", "rates": [{"celsius": 150, "log10_per_second": {"r²SCAN+rVV10": 4.7, "HSE06-D3(BJ)": 4.4, "rev-vdW-DF2": 5.4, "RPBE": null, "ωB97M-V": 4.6}, "spread_in_decades": 1.0}, {"celsius": 250, "log10_per_second": {"r²SCAN+rVV10": 6.1, "HSE06-D3(BJ)": 5.8, "rev-vdW-DF2": 6.6, "RPBE": null, "ωB97M-V": 6.0}, "spread_in_decades": 0.8}, {"celsius": 350, "log10_per_second": {"r²SCAN+rVV10": 7.0, "HSE06-D3(BJ)": 6.8, "rev-vdW-DF2": 7.5, "RPBE": null, "ωB97M-V": 6.9}, "spread_in_decades": 0.7}]}, {"of": "Backwards from the path's end over the saddle. The molecule can desorb instead, so this doesn't rank gases by how readily they react.", "rates": [{"celsius": 150, "log10_per_second": {"r²SCAN+rVV10": -5.1, "HSE06-D3(BJ)": -5.6, "rev-vdW-DF2": -4.7, "RPBE": null, "ωB97M-V": -4.9}, "spread_in_decades": 0.9}, {"celsius": 250, "log10_per_second": {"r²SCAN+rVV10": -1.9, "HSE06-D3(BJ)": -2.3, "rev-vdW-DF2": -1.6, "RPBE": null, "ωB97M-V": -1.8}, "spread_in_decades": 0.7}, {"celsius": 350, "log10_per_second": {"r²SCAN+rVV10": 0.3, "HSE06-D3(BJ)": -0.1, "rev-vdW-DF2": 0.5, "RPBE": null, "ωB97M-V": 0.4}, "spread_in_decades": 0.6}]}]}, "states": {"about": "All of these are r²SCAN+rVV10's, unless a key names another method. An atom's number is its place in the cell, and a bonded neighbour is any atom within about 1.3 times the sum of the covalent radii, which at a saddle can be a mere contact. Energies count from the surface before the step, with any arriving gas far away. An imaginary wavenumber is from DFT's curvature along a direction that the optimiser's model gave, so its size is a lower limit. A slab's gap and edges are those of the whole thin slab at its k-points, surface states and underside included, so they aren't the material's own. Where a molecule has no bound empty level, its LUMO is a state of its box. The dipole is the whole cell's, and is positive where its positive end is on top.", "in_order": [{"state": "the surface before the step", "is": "a minimum", "lengths_Å": {"F144–Zn131": 1.94, "F144–Zn133": 1.94}, "bonded_neighbours_Å": {"Zn131": "F139 1.92, F144 1.94, F122 2.08, F107 2.23, O117 2.01", "Zn133": "O125 1.90, O117 2.09, F144 1.94, F138 1.95", "F144": "Zn131 1.94, Zn133 1.94"}, "bader_charges_e": {"Zn131": 1.46, "Zn133": 1.41, "F144": -0.74}, "gap_eV": {"r²SCAN+rVV10": 1.79, "HSE06-D3(BJ)": 3.08}, "band_edges_from_the_vacuum_eV": {"r²SCAN+rVV10": {"highest_filled": -7.93, "lowest_empty": -6.14}, "HSE06-D3(BJ)": {"highest_filled": -8.88, "lowest_empty": -5.8}}, "dipole_e_Å": -0.04}, {"state": "the arriving gas", "is": "a molecule of SiC₂H₆Cl₂", "lengths_Å": {"Si145–Cl147": 2.06}, "bonded_neighbours_Å": {"Si145": "C148 1.85, C152 1.85, Cl146 2.06, Cl147 2.06", "Cl147": "Si145 2.06"}, "bader_charges_e": {"Si145": 2.97, "Cl147": -0.79}, "homo_lumo_gap_eV": {"r²SCAN+rVV10": 7.34, "HSE06-D3(BJ)": 7.61}}, {"state": "the adsorbed complex", "is": "a minimum off the path, the lowest that was found with the gas whole, which may lie at another site", "energy_eV": -0.68, "lengths_Å": {"Si145–Cl147": 2.06, "Cl146–Zn131": 3.05, "Cl147–Zn133": 3.41}, "bonded_neighbours_Å": {"Zn131": "F139 1.92, F144 1.94, F122 2.11, F107 2.25, O117 2.02", "Zn133": "O125 1.91, O117 2.09, F144 1.94, F138 1.95", "Si145": "C148 1.84, C152 1.84, Cl147 2.06, Cl146 2.09", "Cl146": "Si145 2.09", "Cl147": "Si145 2.06"}, "bader_charges_e": {"Zn131": 1.45, "Zn133": 1.41, "Si145": 2.96, "Cl146": -0.77, "Cl147": -0.77, "sum over the atoms from the gas": 0.06}, "gap_eV": {"r²SCAN+rVV10": 1.76, "HSE06-D3(BJ)": 3.01}, "dipole_e_Å": 0.61}, {"state": "the path's start", "is": "a minimum", "energy_eV": -0.29, "lengths_Å": {"Cl147–Zn131": 2.63, "Si145–F144": 3.74, "Si145–Cl147": 2.16, "F144–Zn131": 3.85, "F144–Zn133": 1.93}, "other_bonds_since_the_reactants": "Zn109–F144, Zn113–F144 and Zn133–Cl147 formed"}, {"state": "the saddle", "is": "a saddle", "energy_eV": -0.08, "lengths_Å": {"Cl147–Zn131": 2.4, "Si145–F144": 2.04, "Si145–Cl147": 2.27, "F144–Zn131": 2.91, "F144–Zn133": 1.94}, "angles_deg": {"Si145–Cl147–Zn131": 101, "F144–Zn131–Cl147": 59, "Cl147–Si145–F144": 76, "Zn131–F144–Si145": 92, "Zn133–F144–Si145": 121}, "imaginary_wavenumber_per_cm": 36, "bonded_neighbours_Å": {"Zn131": "F139 1.92, F122 2.08, F107 2.22, O117 1.95, Cl147 2.40", "Zn133": "O125 1.89, O117 2.15, F144 1.94, F138 1.99", "F144": "Zn133 1.94, Si145 2.04", "Si145": "C148 1.85, C152 1.85, F144 2.04, Cl146 2.12, Cl147 2.27", "Cl147": "Si145 2.27, Zn131 2.40"}, "bader_charges_e": {"Zn131": 1.39, "Zn133": 1.4, "F144": -0.82, "Si145": 2.94, "Cl147": -0.69}, "gap_eV": {"r²SCAN+rVV10": 1.57, "HSE06-D3(BJ)": 2.54}, "dipole_e_Å": -0.06}, {"state": "the path's end", "is": "a minimum", "energy_eV": -1.49, "lengths_Å": {"Cl147–Zn131": 2.3, "Si145–F144": 1.62, "Si145–Cl147": 4.72, "F144–Zn131": 5.46, "F144–Zn133": 4.46}, "bonded_neighbours_Å": {"Zn131": "F139 1.94, F122 2.08, F107 2.19, O117 2.01, Cl147 2.30", "Zn133": "O125 1.90, O117 2.10, F138 1.96, Cl147 2.29", "F144": "Si145 1.62", "Si145": "F144 1.62, C152 1.84, C148 1.84, Cl146 2.05", "Cl147": "Zn133 2.29, Zn131 2.30"}, "bader_charges_e": {"Zn131": 1.39, "Zn133": 1.34, "F144": -0.88, "Si145": 3.07, "Cl147": -0.59}, "gap_eV": {"r²SCAN+rVV10": 1.78, "HSE06-D3(BJ)": 3.05}, "dipole_e_Å": 0.26, "other_bonds_since_the_reactants": "Zn133–Cl147 formed"}, {"state": "the surface after the step", "is": "a minimum", "lengths_Å": {"Cl147–Zn131": 2.29}, "bonded_neighbours_Å": {"Zn131": "F139 1.94, F122 2.09, F107 2.19, O117 2.02, Cl147 2.29", "Zn133": "O125 1.90, O117 2.10, F138 1.96, Cl147 2.28", "Cl147": "Zn133 2.28, Zn131 2.29"}, "bader_charges_e": {"Zn131": 1.39, "Zn133": 1.33, "Cl147": -0.58}, "gap_eV": {"r²SCAN+rVV10": 1.79, "HSE06-D3(BJ)": 3.07}, "band_edges_from_the_vacuum_eV": {"r²SCAN+rVV10": {"highest_filled": -7.9, "lowest_empty": -6.11}, "HSE06-D3(BJ)": {"highest_filled": -8.85, "lowest_empty": -5.78}}, "dipole_e_Å": -0.02, "other_bonds_since_the_reactants": "Zn133–Cl147 formed"}, {"state": "the leaving gas", "is": "a molecule of SiC₂H₆ClF", "lengths_Å": {"Si145–F144": 1.6}, "bonded_neighbours_Å": {"F144": "Si145 1.60", "Si145": "F144 1.60, C148 1.84, C152 1.84, Cl146 2.06"}, "bader_charges_e": {"F144": -0.87, "Si145": 3.08}, "homo_lumo_gap_eV": {"r²SCAN+rVV10": 7.41, "HSE06-D3(BJ)": 7.7}}]}, "structures": {"about": "Positions in Å of the reacting groups and the atoms that hold them, with the vacuum along +z. The minima and saddles are r²SCAN+rVV10's. The slab is periodic in its plane, so two bonded atoms may be printed a cell apart.", "the path's start": "F107 -1.17 4.64 15.84; Zn109 0.39 10.90 16.17; Zn113 -0.96 8.47 16.17; O117 0.50 7.16 16.25; F122 1.84 4.54 16.87; O125 3.51 7.29 16.99; Zn131 0.13 5.60 17.26; Zn133 2.01 8.33 17.44; F138 2.94 9.80 18.48; F139 -0.81 4.33 18.30; F144 0.43 9.42 17.70; Si145 -0.07 7.37 20.79; Cl146 0.36 6.34 22.50; Cl147 1.35 6.58 19.37; C148 0.33 9.15 20.96; H149 1.37 9.30 21.26; H150 0.17 9.67 20.01; H151 -0.31 9.61 21.72; C152 -1.73 6.93 20.15; H153 -1.82 5.85 19.97; H154 -2.50 7.23 20.86; H155 -1.93 7.47 19.22", "the saddle": "F107 -1.10 4.74 15.81; Zn109 0.42 10.98 16.07; Zn113 -0.90 8.29 16.28; O117 0.60 7.07 16.30; F122 1.88 4.43 16.77; O125 3.54 7.25 17.05; Zn131 0.23 5.51 17.42; Zn133 1.94 8.02 17.69; F138 2.61 9.78 18.33; F139 -0.97 4.26 18.24; F144 0.32 8.10 18.75; Si145 0.25 7.23 20.60; Cl146 0.50 5.99 22.30; Cl147 1.56 5.82 19.40; C148 1.11 8.77 21.18; H149 2.17 8.72 20.95; H150 0.70 9.65 20.67; H151 1.01 8.87 22.26; C152 -1.56 7.04 20.28; H153 -1.74 6.13 19.70; H154 -2.08 6.92 21.23; H155 -1.96 7.89 19.74", "the path's end": "F107 -1.09 4.82 15.83; Zn109 0.42 10.94 16.09; Zn113 -0.94 8.26 16.18; O117 0.62 7.13 16.28; F122 1.84 4.49 16.89; O125 3.60 7.22 17.06; Zn131 0.15 5.57 17.46; Zn133 1.95 7.95 17.67; F138 2.50 9.73 18.27; F139 -0.96 4.19 18.24; F144 -1.17 10.31 19.81; Si145 -1.76 10.24 21.32; Cl146 -0.20 10.85 22.51; Cl147 0.79 6.82 19.28; C148 -3.14 11.45 21.43; H149 -2.81 12.43 21.09; H150 -3.97 11.12 20.81; H151 -3.49 11.55 22.46; C152 -2.16 8.48 21.70; H153 -1.30 7.84 21.49; H154 -2.42 8.37 22.75; H155 -3.00 8.15 21.09", "the deeper bound state": "F107 -1.09 4.80 15.84; O117 0.63 7.12 16.29; F122 1.85 4.47 16.89; O125 3.62 7.20 17.07; Zn129 8.02 8.34 17.60; Zn131 0.17 5.56 17.47; Zn133 1.97 7.95 17.66; F138 2.51 9.74 18.25; F139 -0.93 4.17 18.26; F144 6.44 9.48 18.81; Si145 6.35 9.72 20.43; Cl146 7.36 8.16 21.28; Cl147 0.86 6.79 19.29; C148 7.20 11.31 20.78; H149 6.74 12.11 20.20; H150 7.13 11.57 21.84; H151 8.25 11.24 20.52; C152 4.57 9.59 20.88; H153 4.01 10.44 20.49; H154 4.14 8.67 20.47; H155 4.45 9.57 21.96"}, "notes_on_the_results": {"doubts": ["At the path's start F144 has already moved 3.0 Å, and bonded to a new metal atom. That move's saddle wasn't sought, and may be the higher one."]}, "run_times": ["search for a molecule's low forms with the learned potential OrbMol-v2, 2 runs (11 atoms): 19 s each on 8 vCPUs (AMD EPYC).", "search for the step's paths with the learned potential PET-MAD and D3(BJ) (155 atoms): 6,262 s on 16 vCPUs (AMD EPYC).", "r²SCAN+rVV10 relaxation, with the learned potential PET-MAD choosing the steps, 13 runs (144 to 155 atoms): 44 to 152 s each on 16 vCPUs (AMD EPYC, Intel Xeon).", "r²SCAN+rVV10 single point, with a search for lower electronic states, 16 runs (144 to 155 atoms): 71 to 276 s each on 16 vCPUs (AMD EPYC, Intel Xeon).", "r²SCAN+rVV10 relaxation of a molecule in the DFT code, with the learned potential PET-MAD choosing the steps, 3 runs (11 atoms): 19 to 47 s each on 8 vCPUs (AMD EPYC).", "r²SCAN+rVV10 single point of a molecule in the DFT code, with a search for lower electronic states, 5 runs (11 atoms): 28 to 48 s each on 8 vCPUs (AMD EPYC).", "r²SCAN+rVV10 search for saddles and their ends in the DFT code, with the learned potential PET-MAD choosing the steps (155 atoms): 3,774 s on 16 vCPUs (AMD EPYC).", "rev-vdW-DF2 single point of a molecule in the DFT code, with a search for lower electronic states, 4 runs (11 atoms): 26 to 33 s each on 8 vCPUs (AMD EPYC).", "RPBE single point of a molecule in the DFT code, with a search for lower electronic states, 4 runs (11 atoms): 14 to 16 s each on 8 vCPUs (AMD EPYC).", "HSE06-D3(BJ) single point of a molecule in the DFT code, with a search for lower electronic states, 4 runs (11 atoms): 33 to 41 s each on 8 vCPUs (AMD EPYC).", "ωB97M-V single point of a molecule in the DFT code, with a search for lower electronic states, 2 runs (11 atoms): 103 to 112 s each on 8 vCPUs (AMD EPYC).", "rev-vdW-DF2 single point, with a search for lower electronic states, 4 runs (144 to 155 atoms): 48 to 226 s each on 16 vCPUs (AMD EPYC, Intel Xeon).", "RPBE single point, with a search for lower electronic states, 4 runs (144 to 155 atoms): 33 to 151 s each on 16 vCPUs (AMD EPYC, Intel Xeon).", "HSE06-D3(BJ) single point, with a search for lower electronic states, 3 runs (144 to 155 atoms): 15 to 27 s each on one H100.", "ωB97M-V single point, with a search for lower electronic states, 2 runs (144 to 155 atoms): 29 to 39 s each on one H100.", "rev-vdW-DF2 single points on 4 structures in the DFT code, with a search for lower electronic states (155 atoms): 351 s on 16 vCPUs (AMD EPYC).", "RPBE single points on 4 structures in the DFT code, with a search for lower electronic states (155 atoms): 297 s on 16 vCPUs (AMD EPYC).", "HSE06-D3(BJ) single points on 4 structures in the DFT code, with a search for lower electronic states (155 atoms): 66 s on one H200.", "ωB97M-V single points on 4 structures in the DFT code, with a search for lower electronic states (155 atoms): 142 s on one H100.", "r²SCAN+rVV10 force constants by finite differences in the DFT code, 5 runs (144 to 155 atoms): 589 to 2,944 s each on 16 vCPUs (AMD EPYC, Intel Xeon).", "r²SCAN+rVV10 force constants by finite differences in the DFT code, 2 runs (11 atoms): 260 to 419 s each on 8 vCPUs (AMD EPYC).", "search for bound states with the learned potential PET-MAD and D3(BJ) (155 atoms): 249 s on 16 vCPUs (Intel Xeon).", "HSE06-D3(BJ) single point, with a search for lower electronic states (144 atoms): 15 s on one H200.", "ωB97M-V single point, with a search for lower electronic states, 2 runs (144 atoms): 29 to 31 s each on one H200.", "search for low forms with the learned potential PET-MAD and D3(BJ) (144 atoms): 975 s on 16 vCPUs (AMD EPYC).", "r²SCAN+rVV10 relaxation of a molecule in the DFT code, with the learned potential OrbMol-v2 choosing the steps, 2 runs (11 atoms): 19 to 20 s each on 16 vCPUs (AMD EPYC).", "a run of the DFT code that needed more memory, 2 runs (11 atoms): 52 to 53 s each on 8 vCPUs (AMD EPYC).", "ωB97M-V single point of a molecule in the DFT code, with a search for lower electronic states, 2 runs (11 atoms): 19 to 21 s each on one H200."]}